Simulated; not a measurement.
{"material": "amorphous SiO₂/largely crystalline HfO₂ with an oxide layer of 50% Be and 50% Y", "family": "dipole layers between amorphous silica and largely crystalline hafnia", "design": {"dopant": "Be", "codopant": "Y", "share": 50}, "added_cations_1e14_per_cm2": {"Be": 3.63, "Y": 3.63}, "method": "Learned potentials made this structure. NEP89 quenched the two films, and PET-MAD relaxed them, and then, with every mass set to 25 u, melted the middle of the stack at 5000 K, held it at 3200 K for 4.5 ps, cooled it to 1400 K in 9 ps and then to 100 K, and relaxed it. r²SCAN at 500 eV (PAW, Γ point, dipole correction) then relaxed it for up to 12 steps, towards 0.12 eV/Å. Atoms tagged 0 stayed where the potentials put them, and those tagged 2 moved as one body. The undoped stacks' and crystalline oxides' values were calculated beforehand in the DFT code, with the same PAW files. A threshold shift is the vacuum step of a blank, which is the same stack with a layer of HfO₂, less this stack's.", "check_against_measurements": "This method missed its check: for six elements, differences between mean shifts were 0.32 V off, where 0.25 was allowed and predicting no change gives 0.44. That supports a large change's direction, and not its size. The other quantities are unchecked. No measured shift was compared for Be. Measured with Y alone, in other stacks: −0.14 V for 0.1 nm of its oxide, and −0.22 V for 0.7 nm (Zheng et al., IEEE Transactions on Electron Devices, 2022).", "limits": "There is no silicon channel, gate metal or fixed charge, and the layer was put at the interface by hand. The potentials have no explicit long-range electrostatics. PET-MAD's energies favour large dipoles more than r²SCAN's do, so it probably exaggerates differences between layers. The slab's free faces can set its gap. The melt's height is fixed by an assumed volume for each oxide, which the added thickness mostly repeats.", "note": "This is one small glass. Its step scatters from glass to glass by 0.6 to 1.2 V, depending on the layer, so only the mean of many is a prediction. A state's shares are as the DFT code divides it among the atoms, and another division would give other shares.", "zero_of_the_shifts": "The blank only adds HfO₂ to HfO₂, which should shift nothing, yet its vacuum step lies 0.26 ± 0.05 V from that of the stack with no layer, for an unknown cause. So the zero of these shifts is unsure by about that much, and those from the blank were mostly more negative than the measured ones. This layer's mean shift is negative from the blank and positive from the stack with no layer, so the calculation doesn't show which way it moves a threshold.", "threshold_shift_of_all_cells_V": {"mean": -0.148, "standard_error": 0.07, "cells": 128, "mean_from_the_stack_with_no_layer": 0.117}, "r2SCAN": {"vacuum_step_hafnia_less_silica_eV": -0.57, "slab_gap_eV": 4.38, "highest_filled_state_shares": {"O": 0.95, "Si": 0.0, "Hf": 0.05, "Y": 0.0, "Be": 0.0}, "lowest_empty_state_shares": {"O": 0.53, "Si": 0.02, "Hf": 0.38, "Y": 0.06, "Be": 0.01}, "threshold_shift_V": -0.845, "largest_force_left_eV_per_angstrom": 0.091, "dopants": {"Be": {"effective_coordination_number": 3.07, "oxygen_bond_angstrom": 1.579, "share_of_its_oxygens_on_Si": 0.4, "share_of_its_oxygens_on_Hf": 0.4}, "Y": {"effective_coordination_number": 5.03, "oxygen_bond_angstrom": 2.253, "share_of_its_oxygens_on_Si": 0.44, "share_of_its_oxygens_on_Hf": 0.44}}, "Si_O_Si_bridges": 42, "oxygens_on_one_Si": 12, "O_O_bonds": 0}, "structure_from_the_learned_potentials": {"cell_angstrom": [10.5, 10.5, 28.0], "elements": "O O O O O Si Si O Si Si Si O Si Si O O O Si O Si Si O O Si Si Si O O O O O Si O O O O O O O O Si O O O Si O O O O O O O O Si O O O Si Si O Si Si Si O Si O Si O O O O O Hf O O O Hf O Hf O O O O O O O Hf O O O Hf Hf O O O O Hf O O O O O O Hf Hf O Hf O Hf O O Hf O O Hf Hf O O Hf O Hf O Hf O Hf O Hf O O Hf O Hf O O Hf O O O O O O O Hf Hf O O Y O Y O O Be O Y Y Be O Be O Be O O", "tags": "101011000000111100101101001100010011001110100001010111001011010010110110211222221212112212212221212111111112222111222112211211122212121221211211111111111111111111", "positions_angstrom": [[9.678, 9.046, 13.307], [6.463, 9.793, 5.073], [5.91, 7.49, 11.722], [7.145, 3.904, 5.454], [7.286, 5.135, 12.167], [9.435, 0.853, 8.837], [5.062, 9.721, 5.911], [4.737, 3.018, 5.997], [2.286, 0.317, 5.99], [1.471, 7.931, 7.259], [6.609, 5.971, 8.346], [3.157, 4.156, 7.727], [8.915, 4.966, 11.847], [8.855, 7.798, 12.731], [1.32, 8.316, 8.858], [2.53, 4.991, 12.893], [5.326, 6.929, 7.971], [5.747, 4.28, 6.188], [9.561, 6.443, 12.208], [3.699, 2.698, 7.186], [1.368, 9.638, 9.817], [6.823, 2.619, 15.219], [3.79, 0.089, 5.354], [3.121, 5.737, 11.612], [8.681, 3.822, 6.022], [6.807, 9.943, 8.34], [10.294, 10.304, 9.771], [2.078, 8.364, 13.985], [4.597, 8.189, 5.801], [6.177, 4.528, 7.739], [0.676, 4.201, 8.365], [3.528, 1.522, 9.688], [8.748, 3.639, 7.641], [8.982, 10.395, 5.134], [9.384, 3.859, 12.888], [6.801, 5.92, 9.897], [1.889, 9.407, 6.702], [8.011, 6.479, 7.625], [9.695, 2.248, 9.609], [7.822, 0.577, 9.011], [2.183, 4.171, 9.064], [4.516, 2.015, 8.405], [6.186, 10.441, 15.64], [9.978, 0.842, 7.35], [9.97, 1.032, 5.734], [5.452, 10.163, 7.45], [8.366, 7.775, 5.311], [2.436, 2.753, 9.822], [2.732, 6.909, 7.007], [1.465, 9.242, 11.382], [0.962, 0.732, 5.126], [2.523, 0.2, 9.396], [4.432, 1.279, 10.941], [2.594, 8.767, 12.486], [9.45, 2.54, 5.374], [2.49, 1.681, 6.864], [4.686, 5.237, 11.446], [7.912, 9.303, 5.652], [6.624, 8.798, 11.121], [6.395, 8.95, 9.529], [9.066, 6.73, 6.365], [6.121, 5.92, 11.356], [4.341, 6.862, 6.662], [4.889, 5.607, 5.757], [6.417, 1.179, 14.585], [9.337, 5.275, 5.684], [9.71, 3.77, 8.972], [8.245, 8.551, 11.363], [0.046, 7.358, 6.696], [2.411, 5.361, 10.152], [9.249, 4.662, 10.252], [7.828, 9.237, 7.285], [9.624, 9.369, 21.387], [10.489, 2.216, 15.301], [6.578, 9.938, 18.439], [0.236, 0.62, 21.108], [6.955, 7.619, 22.478], [5.804, 2.369, 22.918], [4.364, 2.367, 21.398], [2.996, 9.361, 22.86], [9.284, 9.59, 19.286], [0.552, 5.87, 22.923], [1.003, 7.59, 17.183], [5.804, 5.873, 22.918], [5.101, 1.27, 13.588], [9.381, 2.366, 19.239], [6.956, 4.12, 22.483], [2.994, 5.864, 22.871], [9.245, 8.751, 16.228], [0.237, 4.118, 21.111], [9.621, 2.37, 21.39], [5.038, 5.918, 17.31], [2.959, 0.618, 20.912], [5.484, 4.117, 21.102], [2.995, 2.36, 22.876], [4.066, 9.288, 19.217], [9.622, 5.87, 21.386], [1.521, 9.281, 19.143], [0.552, 2.367, 22.927], [9.355, 3.756, 17.141], [6.756, 2.474, 18.551], [3.904, 0.5, 17.182], [1.185, 5.675, 15.398], [5.201, 9.515, 17.186], [0.187, 5.489, 17.282], [4.223, 6.056, 19.141], [10.468, 9.352, 17.792], [5.486, 7.616, 21.092], [4.367, 5.866, 21.397], [2.962, 7.605, 20.912], [8.243, 2.373, 22.855], [7.926, 7.391, 15.771], [1.154, 0.356, 17.187], [1.615, 2.215, 18.982], [1.704, 7.615, 22.497], [1.702, 4.114, 22.503], [8.212, 4.119, 20.898], [6.816, 5.204, 17.729], [2.365, 7.222, 15.551], [8.212, 0.624, 20.898], [6.953, 0.62, 22.481], [9.514, 5.622, 19.013], [2.764, 0.468, 18.776], [8.243, 9.37, 22.848], [2.759, 3.901, 18.779], [3.866, 5.814, 15.564], [7.926, 0.731, 18.845], [2.959, 4.107, 20.919], [0.553, 9.367, 22.925], [4.369, 9.366, 21.389], [3.638, 7.877, 17.093], [1.704, 0.615, 22.499], [9.04, 5.823, 15.881], [0.24, 7.62, 21.103], [8.119, 4.134, 18.754], [5.804, 9.369, 22.911], [8.244, 5.873, 22.85], [4.376, 3.901, 17.482], [8.214, 7.617, 20.896], [6.132, 7.592, 16.615], [9.14, 0.7, 17.192], [5.482, 0.619, 21.096], [0.172, 2.173, 17.498], [2.628, 7.612, 18.876], [3.144, 7.373, 11.813], [3.584, 10.05, 12.758], [2.644, 4.085, 14.811], [6.355, 10.177, 11.842], [9.504, 0.116, 14.976], [2.464, 1.931, 14.121], [0.084, 0.913, 13.155], [5.242, 2.773, 18.284], [1.738, 5.715, 18.721], [8.692, 3.664, 14.935], [9.037, 0.251, 11.935], [5.009, 0.444, 12.09], [1.48, 3.8, 17.076], [3.54, 0.944, 13.626], [7.847, 0.815, 13.777], [0.933, 1.766, 14.05], [7.715, 7.471, 13.843], [4.149, 2.281, 19.295]]}, "structure_after_r2SCAN": {"cell_angstrom": [10.5, 10.5, 28.0], "elements": "O O O O O Si Si O Si Si Si O Si Si O O O Si O Si Si O O Si Si Si O O O O O Si O O O O O O O O Si O O O Si O O O O O O O O Si O O O Si Si O Si Si Si O Si O Si O O O O O Hf O O O Hf O Hf O O O O O O O Hf O O O Hf Hf O O O O Hf O O O O O O Hf Hf O Hf O Hf O O Hf O O Hf Hf O O Hf O Hf O Hf O Hf O Hf O O Hf O Hf O O Hf O O O O O O O Hf Hf O O Y O Y O O Be O Y Y Be O Be O Be O O", "tags": "101011000000111100101101001100010011001110100001010111001011010010110110211222221212112212212221212111111112222111222112211211122212121221211211111111111111111111", "positions_angstrom": [[9.741, 9.034, 13.103], [6.463, 9.793, 5.073], [5.915, 7.468, 11.702], [7.145, 3.904, 5.454], [7.325, 5.128, 12.155], [9.462, 0.833, 8.836], [5.062, 9.721, 5.911], [4.737, 3.018, 5.997], [2.286, 0.317, 5.99], [1.471, 7.931, 7.259], [6.609, 5.971, 8.346], [3.157, 4.156, 7.727], [8.946, 4.944, 11.798], [8.927, 7.769, 12.573], [1.329, 8.3, 8.851], [2.57, 4.88, 12.825], [5.326, 6.929, 7.971], [5.747, 4.28, 6.188], [9.644, 6.408, 12.089], [3.699, 2.698, 7.186], [1.402, 9.621, 9.8], [6.827, 2.515, 15.208], [3.79, 0.089, 5.354], [3.16, 5.662, 11.576], [8.681, 3.822, 6.022], [6.807, 9.943, 8.34], [10.336, 10.289, 9.749], [2.103, 8.32, 13.919], [4.597, 8.189, 5.801], [6.177, 4.528, 7.739], [0.676, 4.201, 8.365], [3.538, 1.501, 9.681], [8.748, 3.639, 7.641], [8.982, 10.395, 5.134], [9.428, 3.813, 12.795], [6.826, 5.927, 9.889], [1.889, 9.407, 6.702], [8.011, 6.479, 7.625], [9.708, 2.233, 9.596], [7.851, 0.541, 9.039], [2.183, 4.147, 9.055], [4.516, 2.015, 8.405], [6.349, 10.261, 15.483], [9.978, 0.842, 7.35], [9.97, 1.032, 5.734], [5.452, 10.163, 7.45], [8.366, 7.775, 5.311], [2.439, 2.728, 9.811], [2.732, 6.909, 7.007], [1.551, 9.198, 11.34], [0.962, 0.732, 5.126], [2.544, 0.183, 9.354], [4.456, 1.226, 10.918], [2.662, 8.695, 12.431], [9.45, 2.54, 5.374], [2.49, 1.681, 6.864], [4.73, 5.181, 11.405], [7.912, 9.303, 5.652], [6.647, 8.752, 11.073], [6.351, 8.939, 9.498], [9.066, 6.73, 6.365], [6.149, 5.897, 11.347], [4.341, 6.862, 6.662], [4.889, 5.607, 5.757], [6.493, 1.081, 14.528], [9.337, 5.275, 5.684], [9.716, 3.753, 8.957], [8.266, 8.478, 11.214], [0.046, 7.358, 6.696], [2.435, 5.335, 10.122], [9.219, 4.648, 10.2], [7.828, 9.237, 7.285], [9.752, 9.164, 21.167], [10.59, 2.084, 15.126], [6.733, 9.716, 18.238], [0.365, 0.414, 20.887], [7.084, 7.414, 22.258], [5.932, 2.164, 22.697], [4.493, 2.162, 21.177], [3.124, 9.156, 22.64], [9.424, 9.394, 19.061], [0.68, 5.665, 22.703], [1.115, 7.406, 17.008], [5.933, 5.668, 22.697], [5.174, 1.18, 13.535], [9.512, 2.171, 19.029], [7.085, 3.915, 22.263], [3.123, 5.659, 22.651], [9.392, 8.594, 16.017], [0.366, 3.913, 20.89], [9.75, 2.165, 21.17], [5.159, 5.714, 17.092], [3.087, 0.413, 20.692], [5.613, 3.912, 20.881], [3.124, 2.155, 22.656], [4.209, 9.094, 18.988], [9.751, 5.665, 21.166], [1.664, 9.107, 18.93], [0.681, 2.162, 22.707], [9.478, 3.591, 16.957], [6.878, 2.263, 18.333], [4.063, 0.323, 16.968], [1.275, 5.51, 15.238], [5.324, 9.303, 17.018], [0.29, 5.318, 17.111], [4.326, 5.819, 18.915], [10.621, 9.197, 17.582], [5.614, 7.411, 20.872], [4.496, 5.66, 21.176], [3.09, 7.4, 20.691], [8.372, 2.168, 22.635], [8.044, 7.262, 15.605], [1.309, 0.208, 16.988], [1.756, 2.046, 18.786], [1.833, 7.41, 22.276], [1.831, 3.909, 22.283], [8.34, 3.914, 20.678], [6.922, 4.988, 17.53], [2.459, 7.045, 15.369], [8.34, 0.418, 20.678], [7.081, 0.415, 22.26], [9.608, 5.435, 18.822], [2.905, 0.299, 18.552], [8.372, 9.165, 22.628], [2.906, 3.731, 18.567], [3.972, 5.654, 15.355], [8.057, 0.531, 18.636], [3.088, 3.902, 20.699], [0.682, 9.162, 22.704], [4.497, 9.161, 21.169], [3.738, 7.684, 16.892], [1.833, 0.41, 22.278], [9.113, 5.675, 15.701], [0.368, 7.415, 20.882], [8.225, 3.925, 18.558], [5.933, 9.164, 22.69], [8.372, 5.668, 22.63], [4.487, 3.692, 17.222], [8.342, 7.412, 20.675], [6.247, 7.403, 16.447], [9.286, 0.525, 16.993], [5.611, 0.414, 20.875], [0.309, 2.008, 17.317], [2.734, 7.422, 18.673], [3.192, 7.29, 11.786], [3.698, 9.935, 12.699], [2.744, 3.902, 14.726], [6.446, 10.148, 11.797], [9.627, -0.003, 14.799], [2.521, 1.79, 13.971], [0.114, 0.895, 12.924], [5.365, 2.555, 18.015], [1.837, 5.529, 18.537], [8.726, 3.498, 14.817], [8.989, 0.274, 11.812], [5.082, 0.387, 12.046], [1.608, 3.632, 16.888], [3.622, 0.82, 13.559], [7.944, 0.854, 13.7], [0.992, 1.681, 13.848], [7.804, 7.443, 13.696], [4.291, 2.096, 19.068]]}, "run_times": ["melt and quench of 2 cells with the learned potential PET-MAD, 64 runs (162 atoms): 2,547 to 5,842 s each on 4 vCPUs (AMD EPYC, Intel Xeon).", "r²SCAN relaxation, 128 runs (162 atoms): 96 to 943 s each on 16 vCPUs (AMD EPYC, Intel Xeon).", "HSE06 single point, 4 runs (162 atoms): 410 to 901 s each on 16 vCPUs (AMD EPYC, Intel Xeon)."]}